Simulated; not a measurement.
{"formula": "NiPS3", "space_group": "C2/m", "property": "the gap and the moments in a hybrid functional", "method": {"name": "a hybrid functional, starting from the crystal as relaxed in r²SCAN+rVV10", "program": "dft", "settings": {"hybrid": "r2SCANh"}, "run_in": "r²SCANh", "as_run": ["The DFT code calculated the crystal as relaxed in r²SCAN+rVV10, with no atom moved and in its magnetic order, in r²SCANh, which has 10% exact exchange at every range, with the rest of exchange and correlation from r²SCAN."], "in_general": "Bands and any moments are made self-consistent in the hybrid from the ground state's magnetic order, with atoms held and without spin–orbit coupling. The less a crystal screens, the more exact exchange it needs. In our tests against 125 nonmagnetic solids' measured gaps, HSE06 was mostly nearer where PBE0 gave under 5 eV, which averaged 0.5 too wide. PBE0 was nearer above. Beyond 6.5 eV both fell short. The DFT code gives the levels and the moments, and our own scripts find the band edges among them."}, "notes": ["The DFT code calculated the crystal as relaxed in r²SCAN+rVV10, with no atom moved and in its magnetic order, in r²SCANh, which has 10% exact exchange at every range, with the rest of exchange and correlation from r²SCAN."], "structure": {"cell": {"a": 5.806, "b": 10.053, "c": 6.628, "beta": 106.88}, "sites": [["Ni", "4g", 0, 0.1666, 0], ["P", "4i", 0.4424, 0, 0.8295], ["S", "4i", 0.2384, 0, 0.241], ["S", "8j", 0.2516, 0.3287, 0.2403]], "relaxed_in": "r²SCAN+rVV10", "starting_structure": "a calculated one from the Materials Project"}, "values": {"band_gap_by_r²SCANh_in_eV": 2.66}, "notes_on_the_results": {"notes": ["Band gap (r²SCANh): 2.66 eV, indirect. The least direct gap is 2.73 eV. That is in the zone of the magnetic cell, which is twice as large as the crystal's primitive cell and folds its bands. r²SCAN+rVV10's own gap is 1.54 eV, and its least direct gap is 1.64 eV.", "Moments in r²SCANh: Ni 1.50 (1.39 before) μB, with a net moment of 0.00 μB per formula unit."]}, "run_times": {"this_calculation": ["r²SCANh single point with band energies (20 atoms, 18 k-points, bands at 12 k-points, spin-polarised): 46 s on 16 vCPUs (AMD EPYC)."]}}